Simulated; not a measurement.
{"formula": "CuAuSb", "space_group": "F-43m", "property": "Bader charges", "method": {"name": "r²SCAN, with Bader's analysis of the density", "program": "our DFT code", "known_error": "In our tests on over 100 crystals, our DFT code's and VASP's mean charges of an element differed by 0.01 e in the median, and by about 0.3 e at most, in perchlorates, where our DFT code's match a calculation with all the electrons."}, "notes": ["A Bader charge is not an oxidation state: in a salt it's usually smaller, and in an alloy it also counts how the atoms share the space.", "Our own script averages the atoms' charges, and gives any maximum of the density on a bond between two like atoms of a non-metal or metalloid to those atoms.", "Electrons between the atoms, as in an electride, count as an atom's unless the density has a maximum there.", "The values leave out spin–orbit coupling."], "structure": {"cell": {"a": 6.154}, "sites": [["Cu", "4a", 0, 0, 0], ["Au", "4c", 0.25, 0.25, 0.25], ["Sb", "4d", 0.75, 0.75, 0.75]], "relaxed_in": "r²SCAN", "starting_structure": "a calculated one from the Alexandria database"}, "values": {"mean_charges_e": {"Cu": 0.14, "Au": -0.46, "Sb": 0.32}, "mean_basin_volumes_Å3": {"Cu": 12.2, "Au": 23.0, "Sb": 23.1}}, "ground_state": {"method": "r²SCAN", "program": "our DFT code", "energy_above_hull_meV_per_atom": 78, "magnetic_order": "none"}, "run_times": {"this_property": ["Our DFT code, r²SCAN single point with Bader charges (3 atoms, 15×15×15 k-mesh): 9 s on 4 vCPUs (Intel Xeon)."]}}